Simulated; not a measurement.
{"formula": "HfW2O8", "space_group": "P2_13", "property": "effective masses", "method": {"name": "r²SCAN without spin–orbit coupling or phonons, as the bare bands' conductivity masses, averaged over each edge's carriers at 300 K", "program": "The DFT code and BoltzTraP2 26.3.1"}, "notes": ["The distance to the next band is the least at one k-point, among the states within 0.1 eV of the edge.", "Spin–orbit coupling on its heavy atoms can change the masses markedly.", "Coordinates of k are in the reciprocal axes of the conventional cell.", "The remaining notes are on the crystal's structure and ground state.", "In a wide-gap oxide of Ti, V, Nb, Ta, Mo or W, the gap in r²SCAN is typically 0 to 15% below the measured edge of absorption, by our tests."], "caution": "Some of these results are doubtful; see the notes after them.", "values": {"electron_mass_mₑ": 3.8, "electron_density_of_states_mass_mₑ": 11, "effective_density_of_conduction_states_at_300_K_per_cm3": 9.3e+20, "conduction_bottom_at": "near k = (0.45, 0, 0)", "distance_to_the_next_conduction_band_eV": 0.0, "hole_mass_mₑ": 7.2, "hole_density_of_states_mass_mₑ": 11, "effective_density_of_valence_states_at_300_K_per_cm3": 9.6e+20, "valence_top_at": "R", "distance_to_the_next_valence_band_eV": 0.0}, "structure": {"cell": {"a": 9.171}, "sites": [["Hf", "4a", 0.2515, 0.2515, 0.2515], ["W", "4a", 0.5913, 0.5913, 0.5913], ["W", "4a", 0.8509, 0.8509, 0.8509], ["O", "4a", 0.4834, 0.4834, 0.4834], ["O", "4a", 0.7418, 0.7418, 0.7418], ["O", "12b", 0.038, 0.8069, 0.8178], ["O", "12b", 0.0446, 0.3028, 0.188]], "relaxed_in": "r²SCAN", "starting_structure": "a calculated one from the Materials Project"}, "ground_state": {"method": "r²SCAN", "program": "dft", "energy_above_hull_meV_per_atom": 40, "magnetic_order": "none"}, "notes_on_the_results": {"notes": ["Four bands meet at the valence top."], "on_the_method": {"known_error": "We have no test on bands as narrow as its electrons' and holes', whose masses depend strongly on the functional, and whose real carriers often hop as small polarons."}}, "run_times": {"this_property": ["r²SCAN single point with band energies, 6 runs (44 atoms, 3×3×3 k-mesh): from 16 s (bands at 2 k-points) to 5.3 min (bands at 320 k-points) on 16 vCPUs (AMD EPYC), summing to 15 min.", "BoltzTraP2, band interpolation and Boltzmann transport (44 atoms, 20 bands, 175 irreducible k-points): 7 s on 4 vCPUs (AMD EPYC).", "Together these used 3.9 vCPU-hours."]}}